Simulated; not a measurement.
{"formula": "HfTaO3N", "space_group": "P2_1", "property": "effective masses", "method": {"name": "r²SCAN without spin–orbit coupling or phonons, as the bare bands' conductivity masses, averaged over each edge's carriers at 300 K", "program": "The DFT code and BoltzTraP2 26.3.1", "known_error": "In our tests against HSE06 with spin–orbit coupling, r²SCAN's mean masses were 8% off for the electrons of 12 semiconductors and 13% off for the holes of nine, which were mostly too light."}, "notes": ["A carrier's mass is the harmonic mean over directions.", "The distance to the next band is the least at one k-point, among the states within 0.1 eV of the edge.", "Spin–orbit coupling on its heavy atoms can change the masses markedly.", "Coordinates of k are in the reciprocal axes of the conventional cell.", "The remaining notes are on the crystal's structure and ground state.", "In a wide-gap oxide of Ti, V, Nb, Ta, Mo or W, the gap in r²SCAN is typically 0 to 15% below the measured edge of absorption, by our tests."], "values": {"electron_mass_mₑ": 1.7, "electron_masses_by_direction_mₑ": {"at 8° from [101]": 1.1, "along b": 2.1, "at 5° from [10−1]": 2.4}, "electron_density_of_states_mass_mₑ": 1.6, "effective_density_of_conduction_states_at_300_K_per_cm3": 5.3e+19, "conduction_bottom_at": "zone-boundary point k = (0.5, 0, 0)", "distance_to_the_next_conduction_band_eV": 0.2, "hole_mass_mₑ": 1.9, "hole_masses_by_direction_mₑ": {"along b": 1.2, "at 6° from the normal to the ab plane": 2.5, "at 6° from a": 3.0}, "hole_density_of_states_mass_mₑ": 3.2, "effective_density_of_valence_states_at_300_K_per_cm3": 1.4e+20, "valence_top_at": "near k = (0.31, 0, 0.15)", "distance_to_the_next_valence_band_eV": 0.07}, "structure": {"cell": {"a": 5.043, "b": 5.09, "c": 5.278, "beta": 99.14}, "sites": [["Hf", "2a", 0.2181, 0, 0.0359], ["Ta", "2a", 0.2123, 0.5919, 0.5368], ["O", "2a", 0.0537, 0.292, 0.7713], ["O", "2a", 0.4258, 0.6969, 0.8948], ["O", "2a", 0.4415, 0.844, 0.3979], ["N", "2a", 0.0519, 0.3045, 0.2906]], "relaxed_in": "r²SCAN", "starting_structure": "a calculated one from the Materials Project"}, "ground_state": {"method": "r²SCAN", "program": "dft", "energy_above_hull_meV_per_atom": 52, "magnetic_order": "none"}, "run_times": {"this_property": ["r²SCAN single point with band energies, 2 runs (12 atoms, 72 k-points): 11 s (bands at 1 k-point) and 31 s (bands at 120 k-points) on 4 vCPUs.", "r²SCAN single point with band energies, 4 runs (12 atoms, 72 k-points): from 15 s (bands at 280 k-points) to 18 s (bands at 320 k-points) on 16 vCPUs (AMD EPYC), summing to 68 s.", "BoltzTraP2, band interpolation and Boltzmann transport (12 atoms, 4 bands, 625 irreducible k-points): 10 s on 4 vCPUs (AMD EPYC).", "Together these used 22 vCPU-minutes."]}}